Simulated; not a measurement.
{"formula": "Li2CdSiS4", "space_group": "Pmn2_1", "property": "point defect", "of": {"defect": "interstitial H"}, "method": {"name": "HSE06 supercell at one k-point, with the atoms held where r²SCAN left them after a search in PBEsol, and corrected for its size", "program": "VASP 6.6.1, with our DFT code for the band gap and the permittivities, and pydefect 0.10.1 for the correction", "known_error": "Hydrogen's levels were 0.09 eV from measured ones on average in eight semiconductors, though in wide gaps it came out deep where a shallow state is also seen."}, "notes": ["Charges from +1 to −1 were calculated, in a supercell of 64 atoms whose images lie 12.0 Å apart. There, at one mean-value k-point, away from Γ, VASP relaxed eleven defect structures with PBEsol, and then, with r²SCAN, the best at each charge that the defect held. A relaxation stops, often at its first step in the second functional, once it is predicted to gain under 4 meV more in the first or 8 meV in the second, and that gain is counted. One that runs out of steps may have up to 50 meV left. The size correction (after Kumagai and Oba) uses a static permittivity of 6.3 to 8.1 by axis.", "Only its likeliest places were calculated, so a lower one may have been missed. Only the nearest neighbours are listed, so longer bonds may be left out.", "The remaining notes are on the crystal's structure and ground state.", "The gap in r²SCAN is typically 20 to 30% too narrow, by our tests."], "caution": "Some of these results are doubtful; see the notes after them.", "values": {"host_band_gap_eV": 3.87, "stable_charges": [1, -1], "transition_levels": [{"charges": "+1/-1", "above_valence_band_eV": 2.62, "below_conduction_band_eV": 1.25}]}, "structure": {"cell": {"a": 7.662, "b": 6.801, "c": 6.342}, "sites": [["Li", "4b", 0.2457, 0.1702, 0], ["Cd", "2a", 0, 0.3554, 0.4998], ["Si", "2a", 0, 0.6756, 1.0006], ["S", "2a", 0, 0.3761, 0.903], ["S", "2a", 0, 0.6947, 0.3361], ["S", "4b", 0.223, 0.8282, 0.8825]], "relaxed_in": "r²SCAN", "starting_structure": "a calculated one from the Open Quantum Materials Database"}, "ground_state": {"method": "r²SCAN", "program": "our DFT code", "energy_above_hull_meV_per_atom": 0, "magnetic_order": "none"}, "notes_on_the_results": {"notes": ["VASP then ran HSE06 on four of the defect's structures and on the perfect cell, with the atoms held. Those are the states that were stable in r²SCAN or might become so, and the hybrid hasn't tested any other charge. The valence-band top is the perfect cell's highest level, moved by r²SCAN's step from its k-point to the true top, and the gap of 3.9 eV is HSE06's by our DFT code.", "As the Fermi level rises through the gap, the defect's charge goes from +1 to −1. (+1/−1) lies 2.62 eV above the valence-band top and 1.25 eV below the conduction-band bottom. It takes more than one electron at once (negative U), and there the charge 0 lies 0.83 eV higher.", "Counting from the valence-band top, the study from r²SCAN's energies, in the same gap, has (+1/−1) at 2.55 eV.", "At a charge of +1, it has 1 S at 1.37 Å. At a charge of −1, it has 1 Si at 1.54 Å.", "HSE06 often makes so wide a gap too narrow, by a few tenths of an eV or, in the widest, by over 2 eV, so levels may lie further from one edge or both than is given, and one just inside the true gap may be missed."]}, "run_times": {"this_property": ["Our DFT code, r²SCAN single point (16 atoms, 36 k-points): 9 s on 4 vCPUs (AMD EPYC 9R45).", "Our DFT code, HSE06 single point with band energies (16 atoms, 3×3×3 k-mesh, bands at 2 k-points): 56 s on 16 vCPUs (AMD EPYC).", "Our DFT code, r²SCAN single point with band energies (16 atoms, 64 k-points, bands at 4 k-points): 23 s on 4 vCPUs (AMD EPYC).", "Our DFT code, r²SCAN DFPT Γ-point phonons, permittivity and Born charges with their ground state (16 atoms, 36 k-points, further k-points of its own for the field's response): 6 s on one H100 GPU.", "pydefect, finite-size charge corrections, 20 runs: 1 to 3 s each on 4 vCPUs (AMD EPYC), summing to 37 s.", "Its runs, timed or not, include those on the perfect crystal, and the semilocal search for the defect's structures."]}}